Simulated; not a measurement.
{"formula": "Ca7TiN6", "space_group": "Ibam", "property": "Bader charges", "method": {"name": "r²SCAN, with Bader's analysis of the density", "program": "our DFT code", "known_error": "In our tests on over 100 crystals, our DFT code's and VASP's mean charges of an element differed by 0.01 e in the median, and by about 0.3 e at most, in perchlorates, where our DFT code's match a calculation with all the electrons."}, "notes": ["Sites are numbered by element in the order of the structure's list, and are given only where an element's atoms differ by 0.05 e or more.", "A Bader charge is not an oxidation state: in a salt it's usually smaller, and in an alloy it also counts how the atoms share the space.", "Our own script averages the atoms' charges, and gives any maximum of the density on a bond between two like atoms of a non-metal or metalloid to those atoms.", "The remaining notes are on the crystal's structure and ground state.", "The gap in r²SCAN is typically 20 to 30% too narrow, by our tests."], "structure": {"cell": {"a": 6.293, "b": 11.444, "c": 12.722}, "sites": [["Ca", "4a", 0, 0, 0.25], ["Ca", "8j", 0.2212, 0.0454, 0], ["Ca", "16k", 0.1264, 0.2779, 0.1258], ["Ti", "4b", 0.5, 0, 0.25], ["N", "8j", 0.1115, 0.8429, 0], ["N", "16k", 0.189, 0.3948, 0.3236]], "relaxed_in": "r²SCAN", "starting_structure": "a calculated one from the Materials Project"}, "values": {"mean_charges_e": {"Ca": 1.41, "Ti": 1.9, "N": -1.96}, "charges_of_unlike_sites_e": {"Ca1": 1.45, "Ca2": 1.39, "Ca3": 1.4, "N1": -2.03, "N2": -1.92}, "mean_basin_volumes_Å3": {"Ca": 13.7, "Ti": 8.7, "N": 20.8}}, "ground_state": {"method": "r²SCAN", "program": "our DFT code", "energy_above_hull_meV_per_atom": 27, "magnetic_order": "none"}, "run_times": {"this_property": ["Our DFT code, r²SCAN single point with Bader charges (28 atoms, 96 k-points): 16 s on 16 vCPUs (AMD EPYC)."]}}